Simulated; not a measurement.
{"material": "amorphous SiO₂/largely crystalline HfO₂ with an oxide layer of 50% Bi and 50% Sn, at 3.6×10¹⁴ cations/cm²", "family": "thinner and thicker dipole layers between amorphous silica and largely crystalline hafnia", "design": {"dopant": "Bi", "codopant": "Sn", "share": 50, "cations": 4}, "added_cations_1e14_per_cm2": {"Bi": 1.81, "Sn": 1.81}, "method": "Learned potentials made this structure. NEP89 quenched the two films, and PET-MAD relaxed them, and then, with every mass set to 25 u, melted the middle of the stack at 5000 K, held it at 3200 K for 4.5 ps, cooled it to 1400 K in 9 ps and then to 100 K, and relaxed it. r²SCAN at 500 eV (PAW, Γ point, dipole correction) then relaxed it for up to 12 steps, towards 0.12 eV/Å. Atoms tagged 0 stayed where the potentials put them, and those tagged 2 moved as one body. The undoped stacks' and crystalline oxides' values were calculated beforehand in the DFT code, with the same PAW files. A threshold shift is the vacuum step of a blank, which is the same stack with a layer of HfO₂, less this stack's. The blank's layer has as many cations as this one. What HSE06 adds to the blank is taken from a blank with eight. No cell was tested for whether bonds still join the silica to the hafnia.", "check_against_measurements": "At this dose the method failed its check. With La, Al and Y, mean shifts from the blank were 0.165 V off, where predicting no shift gives 0.166, though the three came out in the measured order. From the stack with no layer, which wasn't the check's zero, they were 0.05 V off. The measured values were interpolated or scaled from other doses, and the other elements and quantities are unchecked at this one. No measured shift was compared for Bi. No measured shift was compared for Sn.", "limits": "There is no silicon channel, gate metal or fixed charge, and the layer was put at the interface by hand. The potentials have no explicit long-range electrostatics. PET-MAD's energies favour large dipoles more than r²SCAN's do, so it probably exaggerates differences between layers. The slab's free faces can set its gap. The melt's height is fixed by an assumed volume for each oxide, which the added thickness mostly repeats.", "note": "This is one small glass. Its step scatters from glass to glass by 0.6 to 1.2 V, depending on the layer, so only the mean of many is a prediction. A state's shares are as the DFT code divides it among the atoms, and another division would give other shares.", "zero_of_the_shifts": "The blank only adds HfO₂ to HfO₂, which should shift nothing, yet its vacuum step lies 0.21 ± 0.05 V from that of the stack with no layer, for an unknown cause. So the zero of these shifts is unsure by about that much, and those from the blank were mostly more negative than the measured ones. This layer's mean shift is negative from the blank and positive from the stack with no layer, so the calculation doesn't show which way it moves a threshold.", "threshold_shift_of_all_cells_V": {"mean": -0.192, "standard_error": 0.061, "cells": 123, "mean_from_the_stack_with_no_layer": 0.01}, "left_out_of_the_mean_because": "the gap was under 0.2 eV", "r2SCAN": {"vacuum_step_hafnia_less_silica_eV": -1.563, "slab_gap_eV": 0.161, "highest_filled_state_shares": {"O": 0.65, "Si": 0.02, "Hf": 0.02, "Bi": 0.07, "Sn": 0.24}, "lowest_empty_state_shares": {"O": 0.65, "Si": 0.02, "Hf": 0.02, "Bi": 0.1, "Sn": 0.21}, "threshold_shift_V": -0.139, "largest_force_left_eV_per_angstrom": 0.086, "dopants": {"Bi": {"effective_coordination_number": 4.71, "oxygen_bond_angstrom": 2.212, "share_of_its_oxygens_on_Si": 0.5, "share_of_its_oxygens_on_Hf": 0.6}, "Sn": {"effective_coordination_number": 3.81, "oxygen_bond_angstrom": 2.013, "share_of_its_oxygens_on_Si": 0.62, "share_of_its_oxygens_on_Hf": 0.38}}, "Si_O_Si_bridges": 41, "oxygens_on_one_Si": 14, "O_O_bonds": 0}, "structure_from_the_learned_potentials": {"cell_angstrom": [10.5, 10.5, 28.0], "elements": "O Si Si O O Si Si O O Si O O Si O O O O O Si O O O O O O O O O Si O O Si O O O Si Si O O O Si O O O Si O O Si O O Si Si Si O Si O O O O Si O O Si Si Si O Si Si O O O O O O Hf O Hf Hf O O O O Hf Hf O Hf O O O O O O Hf Hf O O Hf Hf O O Hf O O Hf Hf O O O O Hf Hf O O Hf O O Hf O O O O O Hf O O Hf O Hf O Hf O O O O Hf O O O Hf O O O O Hf Bi Sn Bi O O O O O Sn O O", "tags": "01110100000101101000111101010101000000001111011110100011100101011101100111221122212122111222121122112212222111121121112212121211122222121122112111111111111", "positions_angstrom": [[0.079, 10.281, 7.797], [8.5, 5.476, 11.196], [5.576, 6.313, 9.728], [1.133, 3.777, 9.98], [1.404, 2.57, 7.593], [6.804, 3.722, 9.189], [5.028, 10.358, 7.161], [2.867, 2.865, 5.483], [10.083, 4.404, 7.817], [9.795, 4.608, 6.206], [2.537, 8.238, 8.566], [6.186, 5.143, 8.802], [1.362, 2.436, 5.972], [9.448, 9.971, 12.059], [6.35, 7.58, 9.026], [9.0, 10.304, 5.638], [6.769, 9.261, 10.824], [5.268, 10.115, 8.741], [1.043, 3.939, 8.393], [8.203, 4.44, 5.854], [8.693, 9.101, 9.14], [3.422, 8.037, 15.934], [10.019, 5.076, 11.518], [0.733, 8.856, 10.449], [4.459, 1.349, 6.858], [7.507, 1.252, 11.585], [0.972, 0.906, 5.581], [4.21, 8.652, 10.804], [0.024, 10.211, 6.16], [4.995, 0.624, 11.21], [4.045, 9.175, 6.628], [6.012, 1.846, 11.534], [6.815, 3.069, 7.637], [0.403, 8.743, 5.638], [2.076, 5.134, 7.998], [9.358, 0.05, 8.85], [3.682, 5.298, 8.22], [0.218, 3.483, 5.445], [10.279, 6.094, 5.756], [7.656, 1.917, 5.519], [6.846, 6.279, 13.788], [3.61, 5.535, 17.048], [8.02, 4.247, 10.2], [2.07, 4.788, 12.224], [0.621, 7.326, 6.379], [1.334, 6.413, 10.206], [5.632, 2.481, 12.974], [5.268, 9.766, 10.359], [8.411, 6.937, 10.484], [2.228, 7.192, 6.168], [0.277, 9.015, 12.053], [4.264, 2.882, 6.329], [7.805, 0.562, 6.383], [8.265, 0.832, 7.928], [9.09, 0.994, 11.606], [5.928, 2.791, 10.181], [3.992, 5.766, 9.734], [6.435, 10.212, 6.379], [4.238, 3.925, 7.587], [2.658, 6.713, 16.43], [4.31, 6.599, 7.467], [10.429, 7.571, 12.666], [3.308, 7.849, 7.177], [1.027, 5.047, 11.013], [1.157, 7.754, 9.304], [9.691, 1.023, 10.074], [7.058, 3.302, 6.066], [7.587, 8.213, 9.901], [1.237, 2.261, 14.503], [5.545, 3.432, 5.45], [0.199, 7.421, 7.963], [5.803, 6.326, 11.308], [9.717, 7.274, 18.897], [1.336, 9.75, 13.084], [4.251, 3.716, 21.029], [0.369, 3.718, 22.504], [1.054, 0.253, 14.788], [5.58, 1.567, 18.075], [5.666, 5.47, 20.546], [3.136, 5.465, 20.741], [2.811, 0.214, 22.552], [1.278, 9.772, 16.483], [6.914, 1.964, 22.13], [0.223, 5.535, 18.397], [8.388, 5.466, 20.742], [6.915, 8.964, 22.13], [2.076, 1.756, 17.434], [4.524, 0.118, 19.006], [7.91, 5.651, 12.709], [8.06, 7.214, 22.553], [5.62, 3.718, 22.502], [5.664, 1.968, 20.544], [5.341, 5.44, 18.26], [1.666, 8.963, 22.131], [5.985, 7.601, 16.707], [9.593, 3.795, 18.921], [1.665, 5.464, 22.132], [4.252, 7.216, 21.031], [10.326, 4.482, 14.271], [7.479, 8.598, 18.511], [1.665, 1.965, 22.13], [0.369, 0.218, 22.503], [5.914, 10.323, 16.974], [9.502, 3.715, 21.03], [9.501, 7.217, 21.03], [0.369, 7.22, 22.506], [0.414, 1.969, 20.546], [9.771, 2.653, 16.625], [10.078, 0.26, 18.716], [0.199, 8.978, 17.922], [5.603, 3.393, 14.786], [3.138, 8.964, 20.742], [9.451, 5.525, 16.86], [9.526, 2.545, 14.502], [8.061, 0.214, 22.552], [1.532, 4.095, 18.021], [8.05, 3.859, 17.142], [4.456, 3.574, 18.736], [2.81, 7.212, 22.554], [3.137, 1.967, 20.741], [1.494, 7.081, 17.568], [8.387, 8.966, 20.742], [3.174, 3.365, 17.054], [2.811, 3.714, 22.555], [4.747, 2.15, 16.378], [9.501, 0.216, 21.028], [9.472, 8.411, 16.502], [8.022, 7.214, 17.208], [9.704, 0.559, 14.813], [4.25, 0.216, 21.029], [5.619, 0.22, 22.502], [0.416, 5.47, 20.547], [8.387, 1.966, 20.74], [5.618, 7.219, 22.505], [5.605, 8.897, 18.432], [0.416, 8.969, 20.546], [1.851, 6.009, 15.169], [3.465, 3.726, 15.007], [6.916, 5.464, 22.131], [5.666, 8.968, 20.547], [4.548, 7.21, 18.94], [7.334, 5.588, 18.28], [8.061, 3.714, 22.554], [0.314, 2.14, 18.246], [10.079, 6.697, 14.606], [1.802, 4.2, 14.074], [5.203, 8.956, 15.24], [7.83, 6.575, 15.076], [9.681, 2.142, 12.544], [6.045, 4.371, 16.631], [7.668, 3.137, 15.12], [6.05, 7.706, 13.553], [4.184, 7.212, 12.266], [7.354, 2.318, 18.133], [5.686, 5.201, 14.038]]}, "structure_after_r2SCAN": {"cell_angstrom": [10.5, 10.5, 28.0], "elements": "O Si Si O O Si Si O O Si O O Si O O O O O Si O O O O O O O O O Si O O Si O O O Si Si O O O Si O O O Si O O Si O O Si Si Si O Si O O O O Si O O Si Si Si O Si Si O O O O O O Hf O Hf Hf O O O O Hf Hf O Hf O O O O O O Hf Hf O O Hf Hf O O Hf O O Hf Hf O O O O Hf Hf O O Hf O O Hf O O O O O Hf O O Hf O Hf O Hf O O O O Hf O O O Hf O O O O Hf Bi Sn Bi O O O O O Sn O O", "tags": "01110100000101101000111101010101000000001111011110100011100101011101100111221122212122111222121122112212222111121121112212121211122222121122112111111111111", "positions_angstrom": [[0.079, 10.281, 7.797], [8.6, 5.422, 11.096], [5.623, 6.294, 9.615], [1.184, 3.784, 9.98], [1.404, 2.57, 7.593], [6.875, 3.711, 9.151], [5.028, 10.358, 7.161], [2.867, 2.865, 5.483], [10.083, 4.404, 7.817], [9.795, 4.608, 6.206], [2.537, 8.238, 8.566], [6.301, 5.149, 8.751], [1.362, 2.436, 5.972], [9.542, 10.023, 12.117], [6.36, 7.601, 8.972], [9.0, 10.304, 5.638], [6.729, 9.172, 10.847], [5.268, 10.115, 8.741], [1.043, 3.939, 8.393], [8.203, 4.44, 5.854], [8.702, 9.116, 9.194], [3.714, 8.062, 15.811], [10.127, 5.134, 11.476], [0.762, 8.875, 10.482], [4.459, 1.349, 6.858], [7.519, 1.134, 11.443], [0.972, 0.906, 5.581], [4.181, 8.646, 10.832], [0.024, 10.211, 6.16], [5.006, 0.622, 11.184], [4.045, 9.175, 6.628], [6.066, 1.828, 11.447], [6.815, 3.069, 7.637], [0.403, 8.743, 5.638], [2.076, 5.134, 7.998], [9.358, 0.05, 8.85], [3.682, 5.298, 8.22], [0.218, 3.483, 5.445], [10.279, 6.094, 5.756], [7.656, 1.917, 5.519], [7.024, 6.266, 13.67], [3.797, 5.513, 16.862], [8.137, 4.188, 10.119], [2.258, 4.964, 12.1], [0.621, 7.326, 6.379], [1.397, 6.464, 10.157], [5.755, 2.497, 12.881], [5.27, 9.76, 10.343], [8.426, 6.904, 10.433], [2.228, 7.192, 6.168], [0.39, 9.1, 12.098], [4.264, 2.882, 6.329], [7.805, 0.562, 6.383], [8.265, 0.832, 7.928], [9.114, 0.989, 11.548], [5.971, 2.818, 10.15], [4.06, 5.736, 9.722], [6.435, 10.212, 6.379], [4.238, 3.925, 7.587], [2.913, 6.756, 16.272], [4.31, 6.599, 7.467], [10.527, 7.613, 12.692], [3.308, 7.849, 7.177], [1.124, 5.102, 10.939], [1.151, 7.797, 9.285], [9.76, 1.014, 10.053], [7.058, 3.302, 6.066], [7.594, 8.189, 9.885], [1.413, 2.348, 14.092], [5.545, 3.432, 5.45], [0.199, 7.421, 7.963], [5.89, 6.284, 11.207], [9.928, 7.232, 18.668], [1.484, 9.788, 13.108], [4.48, 3.702, 20.8], [0.598, 3.704, 22.274], [1.395, 0.395, 14.825], [5.793, 1.644, 17.942], [5.896, 5.456, 20.317], [3.366, 5.451, 20.512], [3.04, 0.2, 22.323], [1.581, 9.697, 16.407], [7.144, 1.951, 21.9], [0.497, 5.504, 18.223], [8.618, 5.452, 20.512], [7.145, 8.95, 21.901], [2.065, 1.794, 16.727], [4.735, 0.124, 18.76], [7.96, 5.526, 12.584], [8.29, 7.2, 22.324], [5.849, 3.704, 22.272], [5.893, 1.954, 20.315], [5.548, 5.433, 18.101], [1.895, 8.949, 21.902], [6.264, 7.68, 16.472], [9.789, 3.82, 18.682], [1.895, 5.45, 21.903], [4.482, 7.202, 20.802], [10.547, 4.574, 14.148], [7.776, 8.731, 18.237], [1.895, 1.951, 21.9], [0.599, 0.204, 22.274], [6.126, 10.365, 16.746], [9.732, 3.702, 20.8], [9.731, 7.203, 20.801], [0.598, 7.206, 22.276], [0.644, 1.955, 20.317], [9.964, 2.759, 16.436], [10.332, 0.265, 18.468], [0.461, 8.962, 17.795], [5.811, 3.408, 14.667], [3.367, 8.95, 20.512], [9.725, 5.555, 16.63], [9.733, 2.59, 14.349], [8.29, 0.2, 22.323], [1.79, 3.964, 18.002], [8.26, 3.876, 16.981], [4.665, 3.535, 18.524], [3.04, 7.198, 22.325], [3.366, 1.953, 20.511], [1.744, 7.044, 17.412], [8.617, 8.952, 20.512], [3.355, 3.36, 16.822], [3.041, 3.701, 22.326], [4.92, 2.152, 16.201], [9.73, 0.202, 20.799], [9.807, 8.307, 16.237], [8.251, 7.253, 17.049], [10.039, 0.657, 14.813], [4.48, 0.202, 20.8], [5.848, 0.206, 22.273], [0.646, 5.456, 20.318], [8.617, 1.953, 20.51], [5.848, 7.205, 22.276], [5.86, 8.936, 18.234], [0.645, 8.955, 20.316], [2.075, 6.133, 14.955], [3.648, 3.785, 14.834], [7.145, 5.45, 21.902], [5.895, 8.955, 20.318], [4.805, 7.232, 18.688], [7.554, 5.636, 18.065], [8.291, 3.7, 22.325], [0.51, 2.155, 18.0], [10.306, 6.701, 14.611], [2.008, 4.25, 13.887], [5.437, 9.09, 15.112], [8.093, 6.65, 14.865], [9.601, 2.222, 12.425], [6.24, 4.353, 16.499], [7.862, 3.199, 14.948], [6.213, 7.69, 13.393], [4.463, 7.214, 12.216], [7.596, 2.295, 17.916], [5.804, 5.279, 14.004]]}, "run_times": ["melt and quench of 2 cells with the learned potential PET-MAD, 64 runs (155 atoms): 1,879 to 5,284 s each on 4 vCPUs (AMD EPYC, Intel Xeon).", "r²SCAN relaxation, 128 runs (155 atoms): 81 to 1,087 s each on 16 vCPUs (AMD EPYC, Intel Xeon).", "HSE06 single point, 4 runs (155 atoms): 502 to 830 s each on 16 vCPUs (AMD EPYC, Intel Xeon)."]}